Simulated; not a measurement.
{"title": "The residual resistivity of Os2Al3 (Os2Al3 type) with a long-range order of 0.75", "composition, at.%": {"Al": 60.0, "Os": 40.0}, "the perfect crystal": "Os2Al3 (Os2Al3 type), I4/mmm (139)", "series": ["The residual resistivity of Os2Al3 (Os2Al3 type) as it loses its order", "The residual resistivity of aluminides with a long-range order of about 0.75"], "method": "The Kubo–Greenwood formula, summed by our own script on the levels and velocities of plane-wave PAW DFT in VASP 6.6.1, in PBEsol, r²SCAN and LDA, all on structures that PBEsol relaxed at 400 eV on 2×2×2 k-points. Each method has one self-consistent run on each cell, on 8 other inequivalent k-points, at 400 eV, with a Gaussian smearing of 0.1 eV and the PBE PAW datasets Al and Os. The moments are collinear and began parallel, but were free to turn over, and no other magnetic order was tried. Each spin's resistivity is fitted alone, and the two are combined in parallel, as if no spin flipped. PBEsol comes first, since r²SCAN tends to overestimate metals' moments. Since weak moments are easily lost, each run's charge first settled without spin, and moments of 1.2 μB on each Os then had 20 steps of plain mixing, before Pulay's. The last relaxations began in the same way. The perfect crystal was run without spin. A periodic cell conducts perfectly by itself, so each one's conductivity, as a mean over directions, was summed with an added scattering rate η of 0.1 to 0.5 eV (a Lorentzian's half width), and fitted to 1/(ρ + aη) + cη. The result is the cells' mean ρ, and the extrapolation is our own. The atoms are at rest, so it leaves out phonons, as well as grain boundaries, surfaces, spin–orbit coupling and localisation beyond the cell.", "structures found by": "Three supercells of different shapes each had 120 Al and 80 Os sites. In each, 12 random atoms of each element swapped places. The long-range order is 1 less the shares of each element's sites that hold the other, so that 0 is random. Each cell was shaken and relaxed on the learned potential PET-MAD, and PBEsol then relaxed its atoms and its cell. PBEsol relaxed it again with spin, both from there and from the unrelaxed sites, and the lower end was kept. The disorder is frozen in, and wasn't annealed. We didn't calculate whether the crystal would hold so much, or would hold it in this form, so a real film may instead have other defects, clusters or a second phase.", "our tests": "We compared about 680 of our results with about 3 defects for each 100 sites, in PBEsol, with the dilute limit by another method and program, which they needn't match exactly. In hosts with ample carriers, about 530 defects with no spin gave a median of 0.99 times that limit, with four fifths between 0.78 and 1.22 times, and all between 0.3 and 2.5. Another 70 weak scatterers, whose limit is under 5 µΩ·cm, gave 0.8 to 2.3 times, and 34 that were run with spin 0.2 to 1.9. In semimetals and other hosts with few carriers, 46 gave 0.1 to 3.3 times. That leaves out the cases that we call unresolved and ten whose guests lay in another place, and no larger amount was compared. The functionals share these errors, so their spread is no bound on them.", "lab check": "This method narrowly passed its lab check on crystals. r²SCAN (or PBEsol, for three with moments) was off by a factor of 1.32 on average, where our limit for passing is 1.35, against the measured residual resistivities of 21 crystals with 2 to 26% of vacancies or solutes. It gave 0.6 to 1.3 times the measured value, but 3.5 times for one nitride whose perfect crystal is unstable. It put in the right order all ten pairs that differ only in amount, and whose measured values differ by over 20%. None had interstitials or exchanged atoms, and none was of NiAl, TiN, Ru, Mo, Rh or Ir.", "doubts": ["Its moments began parallel, and its electrons' spins never flip. Unaligned moments or spin–orbit coupling could raise the value. r²SCAN tends to overestimate metals' moments.", "Spin–orbit coupling, which these values lack, raised the resistivity of a lone defect of their sort by 25% in our other runs.", "Some of these results are doubtful; see the notes after them."], "results": {"PBEsol": {"the residual resistivity, in µΩ·cm": 355, "the same from each cell alone, µΩ·cm": [392, 341, 332], "the same from η of 0.2 to 0.6 eV, µΩ·cm": 354, "the same for each spin alone, along the starting moments and against them, as a mean over the cells with spin, µΩ·cm": [710, 710], "the same for the perfect crystal, which should give zero, µΩ·cm": 1.8, "states at the Fermi level, per eV and atom": 0.36, "the perfect crystal's states there": 0.36, "energy over the perfect crystal, eV per atom": 0.166, "mean and largest size of an atom's moment, μB": [0.01, 1.07], "each cell's net moment and the sum of its atoms' moments' sizes, μB": [[1.4, 1.6], [2.5, 3.4], [0.4, 0.6]]}, "r²SCAN": {"the residual resistivity, in µΩ·cm": 397, "the same from each cell alone, µΩ·cm": [440, 380, 371], "the same from η of 0.2 to 0.6 eV, µΩ·cm": 393, "the same for each spin alone, along the starting moments and against them, as a mean over the cells with spin, µΩ·cm": [770, 810], "the same for the perfect crystal, which should give zero, µΩ·cm": 2.3, "states at the Fermi level, per eV and atom": 0.3, "energy over the perfect crystal, eV per atom": 0.184, "mean and largest size of an atom's moment, μB": [0.02, 1.43], "each cell's net moment and the sum of its atoms' moments' sizes, μB": [[3.7, 4.9], [5.2, 5.6], [2.3, 4.0]]}, "LDA": {"the residual resistivity, in µΩ·cm": 344, "the same from each cell alone, µΩ·cm": [379, 327, 326], "the same from η of 0.2 to 0.6 eV, µΩ·cm": 343, "the same for each spin alone, along the starting moments and against them, as a mean over the cells with spin, µΩ·cm": [680, 700], "the same for the perfect crystal, which should give zero, µΩ·cm": 1.8, "states at the Fermi level, per eV and atom": 0.36, "the perfect crystal's states there": 0.35, "energy over the perfect crystal, eV per atom": 0.171, "mean and largest size of an atom's moment, μB": [0.01, 0.84], "each cell's net moment and the sum of its atoms' moments' sizes, μB": [[1.0, 1.1], [2.1, 2.4], [0.0, 0.0]]}}, "the methods' range, as % of their mean": 15, "each element's rough share of the states at the Fermi level within the atoms' spheres, in PBEsol, %": {"Al": 7, "Os": 93}, "the relaxed cells, in PBEsol": {"density, g/cm³": 11.0, "the perfect crystal's density, g/cm³": 11.2, "swelling over the perfect crystal with as many sites, % by volume (unsure by 0.5 points or more)": 2.3, "the largest principal strain of any cell against the perfect crystal, at equal volumes, % (unsure by up to 2 points)": 2.0, "rms move of the atoms from their sites, Å": 0.19, "shortest and typical distance from an atom of the first element to the nearest of the second, Å": {"Os–Os": [2.43, 2.74], "Os–Al": [2.38, 2.51], "Al–Al": [2.52, 2.66]}}, "the first cell": {"vectors, Å": [[6.263, 12.443, 0.007], [-12.432, 6.175, 0.028], [-0.022, 0.02, 14.422]], "atoms, Å": [["Al", -6.12, 18.59, 14.45], ["Al", -12.37, 6.18, 2.87], ["Al", -12.35, 6.16, 11.66], ["Al", -12.24, 6.13, 8.66], ["Al", -0.34, 15.49, 14.34], ["Al", -6.18, 3.26, 2.9], ["Al", -0.23, 15.3, 11.62], ["Al", -2.88, 3.03, 14.35], ["Al", -3.12, 3.09, 2.68], ["Al", -3.03, 3.1, 11.55], ["Al", -3.08, 3.15, 6.02], ["Al", -1.54, 1.49, 7.32], ["Al", -1.55, 1.5, 10.05], ["Al", -1.6, 1.47, 4.46], ["Al", 0.02, 2.83, 14.34], ["Al", -0.1, 3.06, 2.88], ["Al", 0.06, 3.01, 11.52], ["Al", -9.38, 6.16, 14.44], ["Al", -9.38, 6.15, 2.9], ["Al", -9.37, 6.15, 11.55], ["Al", -7.75, 4.72, 7.25], ["Al", -7.79, 4.64, 10.06], ["Al", -7.71, 4.75, 4.44], ["Al", -6.38, 6.28, 14.39], ["Al", -6.04, 6.08, 2.8], ["Al", -6.24, 6.27, 11.52], ["Al", -4.76, 4.73, 7.32], ["Al", -4.69, 4.62, 10.0], ["Al", -4.9, 4.47, 12.95], ["Al", -3.15, 6.22, 14.28], ["Al", -3.14, 5.87, 2.53], ["Al", -3.2, 6.22, 11.53], ["Al", -1.45, 4.74, 7.38], ["Al", -1.54, 4.69, 10.02], ["Al", -1.62, 4.76, 4.48], ["Al", -1.31, 4.72, 12.95], ["Al", -0.08, 6.53, 14.36], ["Al", 0.02, 6.32, 2.78], ["Al", 0.11, 6.37, 11.54], ["Al", 1.53, 4.65, 7.29], ["Al", 1.56, 4.69, 10.07], ["Al", 1.47, 4.72, 4.56], ["Al", 1.4, 4.52, 1.2], ["Al", -9.18, 12.26, 0.05], ["Al", -9.28, 12.44, 11.63], ["Al", -10.78, 7.86, 7.22], ["Al", -10.77, 7.8, 10.09], ["Al", -10.9, 7.77, 4.46], ["Al", -9.38, 9.41, 2.88], ["Al", -9.26, 9.44, 11.63], ["Al", -7.78, 7.74, 7.23], ["Al", -7.82, 7.76, 10.04], ["Al", -7.82, 7.67, 4.42], ["Al", -6.24, 9.04, 3.02], ["Al", -6.26, 9.33, 11.55], ["Al", -4.68, 7.83, 7.29], ["Al", -4.69, 7.81, 10.04], ["Al", -4.58, 7.83, 1.38], ["Al", -3.02, 9.44, 14.29], ["Al", -3.03, 9.43, 2.97], ["Al", -3.19, 9.42, 11.56], ["Al", -1.53, 7.85, 7.37], ["Al", -1.58, 7.81, 10.12], ["Al", -1.53, 7.76, 4.45], ["Al", 0.0, 9.34, 11.62], ["Al", 1.56, 7.81, 7.31], ["Al", 1.64, 7.84, 10.06], ["Al", 1.54, 7.72, 4.5], ["Al", 1.83, 7.88, 1.37], ["Al", 3.3, 9.51, 14.36], ["Al", 3.24, 9.45, 2.9], ["Al", 3.21, 9.32, 11.6], ["Al", -7.83, 10.75, 7.23], ["Al", -7.63, 11.04, 10.04], ["Al", -7.83, 10.87, 4.36], ["Al", -6.19, 12.55, 0.1], ["Al", -6.19, 12.62, 2.92], ["Al", -6.19, 12.39, 5.81], ["Al", -4.56, 10.75, 7.21], ["Al", -4.82, 10.97, 9.93], ["Al", -4.64, 10.77, 4.45], ["Al", -5.0, 10.72, 1.56], ["Al", -3.08, 12.4, 2.95], ["Al", -3.31, 12.4, 11.52], ["Al", -1.52, 10.83, 7.25], ["Al", -1.54, 10.92, 10.11], ["Al", -1.35, 10.77, 4.38], ["Al", 0.1, 12.27, 14.4], ["Al", 0.19, 12.47, 2.85], ["Al", 0.05, 12.5, 11.64], ["Al", 1.56, 10.86, 7.31], ["Al", 1.58, 10.88, 10.13], ["Al", 3.18, 12.39, 14.38], ["Al", 3.13, 12.44, 11.58], ["Al", 4.44, 11.01, 7.29], ["Al", 4.75, 10.9, 10.08], ["Al", 4.43, 11.21, 4.27], ["Al", -7.98, 13.98, 7.28], ["Al", -7.63, 13.93, 9.93], ["Al", -8.09, 13.75, 4.27], ["Al", -6.18, 15.57, 0.09], ["Al", -6.28, 15.56, 2.86], ["Al", -6.15, 15.38, 11.74], ["Al", -6.5, 15.7, 5.75], ["Al", -4.45, 14.05, 7.15], ["Al", -4.72, 13.99, 9.8], ["Al", -4.56, 14.12, 4.38], ["Al", -3.1, 15.67, 0.11], ["Al", -2.96, 15.57, 2.89], ["Al", -3.02, 15.43, 11.69], ["Al", -1.6, 13.92, 9.94], ["Al", -1.4, 13.95, 4.4], ["Al", -1.98, 13.51, 13.41], ["Al", 1.51, 13.95, 7.35], ["Al", 1.57, 14.05, 10.09], ["Al", 1.61, 14.11, 4.53], ["Al", 1.47, 14.13, 1.21], ["Al", -4.41, 17.01, 7.16], ["Al", -4.59, 16.93, 10.1], ["Al", -4.59, 17.03, 4.43], ["Os", -6.2, 18.53, 5.78], ["Os", -6.18, 3.18, 5.73], ["Os", -0.01, 15.54, 8.75], ["Os", -3.1, 3.13, 8.71], ["Os", -1.51, 1.52, 12.84], ["Os", -1.5, 1.51, 1.49], ["Os", -0.13, 3.11, 5.67], ["Os", 0.01, 3.06, 8.79], ["Os", -9.34, 6.19, 5.71], ["Os", -9.41, 6.18, 8.79], ["Os", -7.75, 4.7, 12.81], ["Os", -7.74, 4.67, 1.55], ["Os", -6.05, 6.23, 5.69], ["Os", -6.25, 6.23, 8.79], ["Os", -4.29, 4.66, 4.33], ["Os", -4.68, 4.44, 1.1], ["Os", -3.12, 6.28, 5.99], ["Os", -3.12, 6.25, 8.84], ["Os", -1.33, 4.68, 1.26], ["Os", -0.08, 6.24, 5.87], ["Os", 0.04, 6.26, 8.87], ["Os", 1.49, 4.67, 12.92], ["Os", 2.62, 5.99, 2.76], ["Os", 3.07, 6.18, 5.81], ["Os", 3.11, 6.23, 8.77], ["Os", -10.77, 7.77, 12.9], ["Os", -10.81, 7.82, 1.59], ["Os", -9.05, 9.32, 0.03], ["Os", -9.33, 9.31, 5.71], ["Os", -9.31, 9.36, 8.82], ["Os", -7.82, 7.76, 12.82], ["Os", -7.84, 7.67, 1.65], ["Os", -6.36, 9.2, 0.07], ["Os", -6.17, 9.22, 5.61], ["Os", -6.26, 9.33, 8.73], ["Os", -4.36, 7.48, 4.03], ["Os", -4.73, 7.82, 12.88], ["Os", -3.08, 9.27, 5.73], ["Os", -3.11, 9.38, 8.85], ["Os", -1.63, 7.79, 12.83], ["Os", -1.87, 7.8, 1.46], ["Os", 0.0, 9.22, 0.17], ["Os", 0.16, 9.08, 2.85], ["Os", 0.05, 9.29, 5.85], ["Os", 0.02, 9.35, 8.87], ["Os", 1.6, 7.83, 12.97], ["Os", 3.15, 9.39, 5.64], ["Os", 3.17, 9.37, 8.81], ["Os", -7.63, 10.95, 12.91], ["Os", -7.59, 10.91, 1.71], ["Os", -6.03, 12.69, 11.43], ["Os", -6.2, 12.46, 8.35], ["Os", -4.78, 10.9, 13.01], ["Os", -3.35, 12.02, 0.44], ["Os", -3.06, 12.41, 5.62], ["Os", -3.08, 12.41, 8.66], ["Os", -1.53, 10.95, 12.88], ["Os", -1.42, 10.87, 1.57], ["Os", 0.09, 12.36, 5.74], ["Os", 0.02, 12.43, 8.81], ["Os", 1.56, 10.81, 4.18], ["Os", 1.58, 10.85, 12.9], ["Os", 1.65, 10.78, 1.5], ["Os", 2.85, 12.82, 2.86], ["Os", 3.05, 12.54, 5.83], ["Os", 3.1, 12.47, 8.86], ["Os", 4.75, 10.9, 12.84], ["Os", 4.69, 10.99, 1.57], ["Os", -7.76, 13.93, 13.05], ["Os", -7.85, 13.98, 1.62], ["Os", -6.19, 15.64, 8.49], ["Os", -4.51, 13.97, 13.16], ["Os", -4.58, 14.05, 1.65], ["Os", -2.91, 15.53, 5.66], ["Os", -3.05, 15.52, 8.7], ["Os", -1.43, 13.92, 7.17], ["Os", -1.41, 13.93, 1.58], ["Os", 1.64, 14.1, 12.94], ["Os", -4.61, 17.02, 12.91], ["Os", -4.63, 17.09, 1.62]]}, "notes_on_the_results": {"doubts": ["Above about 300 µΩ·cm, localisation and the functionals' too small gaps matter, so the true value may be far higher."]}, "run_times": ["relaxations with the learned potential PET-MAD, and not DFT, 4 runs (200 atoms): 30 to 52 s each on 4 vCPUs (AMD EPYC, Intel Xeon).", "PBEsol relaxation, in VASP, 13 runs (200 atoms): 738 to 13,032 s each on 32 vCPUs (AMD EPYC, Intel Xeon).", "r²SCAN single point with optical matrix elements, in VASP, 6 runs (200 atoms): 1,021 to 7,854 s each on 32 vCPUs (AMD EPYC, Intel Xeon).", "PBEsol single point with optical matrix elements, in VASP, 6 runs (200 atoms): 587 to 5,837 s each on 32 vCPUs (AMD EPYC, Intel Xeon).", "LDA single point with optical matrix elements, in VASP, 6 runs (200 atoms): 1,119 to 4,290 s each on 32 vCPUs (AMD EPYC)."]}